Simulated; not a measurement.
{"formula": "Sc3RhPt2", "space_group": "Cmmm", "property": "optical response and colour of a metal", "method": {"name": "r²SCAN", "program": "dft", "known_error": "In our tests on 21 metals, its reflectance near 633 nm missed the measured one by 4 percentage points in the median, but by 19 to 28 in copper, TiN and AuAl₂, and in an earlier test by 38 in VN."}, "notes": ["The spectrum is that of independent particles, without local fields or spin–orbit coupling. The free electrons' damping isn't calculated, but taken as 0.1 eV. The transitions between bands are smeared by 0.1 eV, and their lifetimes, which would smooth peaks and dips, are left out.", "A reflectance is a flat surface's at normal incidence, and the colour is that of its mirror reflection in daylight. They and ε are means over polarisations. The film is free-standing and has that mean ε, and the sunlight is AM1.5G. The sphere is far smaller than the wavelength, and a value for a range is a mean over photon energy. The dip is the lowest clear local minimum from 390 to 750 nm, and its place is only rough.", "The lowest plasmon is taken as the first energy at which ε₁ rises through zero with an ε₂ under 2, or under 5 if that zero is sharp. The strongest peak of energy loss can lie far higher. Over 8 eV ε₁ often grazes zero, so the plasmon can be many eV wide, and another zero could have counted. Its energy hasn't been tested against measurement."], "structure": {"cell": {"a": 4.6, "b": 13.799, "c": 6.555}, "sites": [["Sc", "4k", 0, 0, 0.2487], ["Sc", "8n", 0, 0.3322, 0.2473], ["Rh", "4i", 0, 0.1679, 0], ["Pt", "2b", 0.5, 0, 0], ["Pt", "2c", 0.5, 0, 0.5], ["Pt", "4j", 0, 0.1655, 0.5]], "relaxed_in": "r²SCAN", "starting_structure": "a calculated one from the Alexandria database"}, "values": {"unscreened_plasma_energy_of_free_electrons_eV": 6.33, "least_unscreened_plasma_energy_over_polarisations_eV": 6.21, "polarisation_of_plasmon_and_onset": "none, as they are those of the mean ε", "lowest_plasmon_eV": 11.54, "interband_onset_eV": null, "reflectance_percent": {"450 nm": 24, "550 nm": 49, "633 nm": 63, "650 nm": 63}, "permittivity_at_633_nm": {"ε1": -7.1, "ε2": 7.9}, "dip_in_reflectance": {"wavelength_nm": 460, "reflectance_percent": 23}, "interband_ε2": {"0.5 eV": 50, "0.75 eV": 18, "1 eV": 10, "1.25 eV": 7.9, "1.5 eV": 7.8, "2 eV": 6.9, "3 eV": 4.8, "5 eV": 15}, "plasmonic_quality_−ε1/ε2_at_633_nm": 0.91, "colour_CIELAB": {"L*": 75, "a*": 7, "b*": 32, "C*": 33}, "sunlight_absorbed_by_an_opaque_piece_percent": 36, "daylight_through_a_10_nm_film_percent": 56, "width_of_hyperbolic_range_eV": 0.0, "absorption_of_a_small_sphere_in_water_um2_per_um3": {"400 to 700 nm": 29, "700 to 1350 nm": 5.8}, "mean_interband_ε2_from_800_to_2500_nm": 15}, "ground_state": {"method": "r²SCAN", "program": "dft", "energy_above_hull_meV_per_atom": 18, "magnetic_order": "none"}, "notes_on_the_results": {"notes": ["The free electrons' plasma energy is 6.33 eV (6.3 along a, 6.2 along b and 6.5 along c). The mean ε₁ first rises through zero at 2.49 eV, but with an ε₂ of 4.5 that is too damped to count as a plasmon. With such a loss a zero counts only if its width is under a fifth of its energy, and this one's width is 0.80 eV. The lowest zero that is sharp, or has little loss, is the plasmon at 11.54 eV.", "Up to 8 eV, the mean ε₂ of the transitions between bands has a local peak of 16 at 4.6 eV. It is already over 1 at 0.3 eV, the lowest energy that is looked at, so no onset is given. A clear window, in which it stays under 1 just above the plasmon, is looked for only where the plasmon lies under 5 eV.", "At 633 nm, depending on the polarisation, it reflects 63% along a, 62% along b and 64% along c, a contrast of 2 points.", "Between 0.5 and 5 eV, a small sphere of it in water absorbs with its most prominent peak at 2.29 eV, where its cross-section for each volume is 48 μm² per μm³ and ε is −2.5 + 4.4i. The sphere's plasmon needs ε₁ near −3.5 and a small ε₂.", "From 4.77 eV to 4.90 eV, ε₁ is negative for one polarisation and positive for another. But to count as hyperbolic it has to be larger in size than ε₂ in both, and no such range is 0.05 eV wide. Within that stretch it comes nearest at 4.86 eV, where ε is 0.59 + 16i along a, 0.43 + 16i along b and −0.54 + 15i along c."]}, "run_times": {"this_property": ["r²SCAN single point with independent-particle optics (12 atoms, 320 k-points, 80-point k-mesh for the optics, 211 bands, k·p interpolation between the k-points): 2.7 min on 4 vCPUs (AMD EPYC)."]}}